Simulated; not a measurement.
{"formula": "KZrTe2", "space_group": "R3m", "property": "relaxed structure and formation energy", "method": {"name": "r²SCAN+rVV10", "program": "dft"}, "notes": ["A learned potential took the relaxation's first steps, and DFT finished it. No distortion of lower symmetry was looked for, except any that an order of spins or orbitals brings, so the crystal may be unstable against one.", "The values with spin–orbit coupling rest on a further run, with no atom moved and the spins started along c. All the others leave it out.", "The hull is built from a list of measured and predicted phases of these elements, in the same method. Most of those were relaxed by a learned potential and then loosely by DFT, which in a few left the potential's cell as it was.", "In our tests the cohesive energies of 22 transition metals missed by 0.4 eV per atom on average, and a compound carries its elements' errors in proportion.", "The states at the Fermi level are averaged over about 0.1 eV.", "A label such as Te1 counts that element's sites, in the structure's order.", "The formation energy is relative to bcc K, ω-Zr (lower in r²SCAN+rVV10 than its usual form) and trigonal Te."], "caution": "Some of these results are doubtful; see the notes after them.", "values": {"formation_energy_eV_per_atom": -1.158, "energy_above_hull_meV_per_atom": 22, "cohesive_energy_eV_per_atom": 4.14, "band_gap_eV": 0.0, "states_at_fermi_level_per_eV_per_atom": 0.57, "unenhanced_sommerfeld_coefficient_mJ_per_K2_per_mol_of_atoms": 1.33, "density_g_per_cm3": 5.16, "volume_Å3_per_atom": 31.02, "magnetic_order": "ferromagnetic", "kind_of_order_is_decided_in_this_method": false, "net_moment_μB_per_formula_unit": 0.16, "formation_energy_with_spin_orbit_eV_per_atom": -1.15, "band_gap_with_spin_orbit_eV": 0.0, "dimensions_of_bonding": 3, "is_polar": true, "nearest_neighbours_Å": {"Zr–Te": 2.94, "K–Te": 3.41}, "neighbours": {"K": "6 Te (3 at 3.41 and 3 at 3.46 Å) [KTe₆ trigonal prism]", "Zr": "6 Te (3 at 2.94 and 3 at 2.95 Å) [ZrTe₆ octahedron]", "Te1": "3 Zr at 2.94 Å and 3 K at 3.41 Å", "Te2": "3 Zr at 2.95 Å and 3 K at 3.46 Å"}, "lowest_mixture_of_other_formulas": [{"formula": "K2ZrTe3", "space_group": "P2_1/m", "share_of_atoms": 0.75, "formation_energy_eV_per_atom": -1.216, "structure_is_from": "OQMD"}, {"formula": "ZrTe", "space_group": "P-6m2", "share_of_atoms": 0.25, "formation_energy_eV_per_atom": -1.074, "structure_is_from": "the Materials Project"}], "energy_above_that_mixture_meV_per_atom": 22}, "structure": {"cell": {"a": 4.122, "c": 25.295}, "sites": [["K", "3a", 0, 0, 0], ["Zr", "3a", 0, 0, 0.1684], ["Te", "3a", 0, 0, 0.5701], ["Te", "3a", 0, 0, 0.7662]], "relaxed_in": "r²SCAN+rVV10", "before_relaxation": {"source": "a calculated one from the Alexandria database", "space_group": "R3m", "cell": {"a": 4.147, "c": 25.682}, "sites": [["K", "3a", 0, 0, 0], ["Zr", "3a", 0, 0, 0.1682], ["Te", "3a", 0, 0, 0.5695], ["Te", "3a", 0, 0, 0.7667]]}}, "notes_on_the_results": {"notes": ["Through its 6 Te, Zr shares edges with 6 Zr. That count leaves out K.", "Another structure of this formula, one built by analogy with a form of KZrS₂, in space group R-3m, lies 8 meV per atom below the crystal. That structure has a formation energy of −1.166 eV per atom and 31.0 Å³ per atom, and is listed with 4 atoms in its primitive cell. On its own mesh of k-points, that structure's gap is zero in r²SCAN+rVV10 (a full calculation may find another magnetic order, and a gap that differs by about 1 eV).", "The magnetic order is undecided, since the lowest states are too close to rank with confidence. DFT often gives a metal weak moments that the real one lacks, so this one's may not be real.", "Its states at the Fermi level have no value with spin–orbit coupling, since the ground state and the further runs with it and without it don't all have the same net moment, which may or may not be the coupling's doing."], "on_the_method": {"known_error": "On compounds with a large volume per atom in our tests, it missed measured formation enthalpies by 0.06 eV per atom and volumes by 1.7% on average. Its competing phases and elements may have used any of our builds. Put on one zero, their energies agreed within 0.13 meV per atom in nine of ten, but about one magnetic run in fifty ended in another state."}}, "run_times": {"relaxation_and_ground_state": ["The learned potential PET-MAD, first guess at the structure, which DFT may not use (4 atoms): 14 s on 4 vCPUs (AMD EPYC).", "r²SCAN+rVV10 single point, 7 runs: from 5 s (4 atoms, 338 k-points, light settings) to 23 s (8 atoms, 169 k-points, spin-polarised, light settings) on 4 vCPUs (Intel Xeon), summing to 95 s.", "r²SCAN+rVV10 single point, 4 runs (8 atoms, spin-polarised): from 7 s (196 k-points, light settings) to 27 s (1,024 k-points) on 16 vCPUs (AMD EPYC), summing to 59 s.", "r²SCAN+rVV10 relaxation (4 atoms, 392 k-points, 5 steps): 17 s on 4 vCPUs (Intel Xeon).", "r²SCAN+rVV10 relaxation, 5 runs (4 atoms, 2,048 k-points, 4 steps): from 24 s to 57 s (both of those: spin-polarised) on 16 vCPUs, summing to 2.9 min.", "r²SCAN+rVV10 single point with band energies (4 atoms, 2,048 k-points, bands at 213 k-points, spin-polarised): 13 s on 16 vCPUs (AMD EPYC).", "r²SCAN+rVV10 single point with density of states (4 atoms, 1,323 k-points, spin-polarised): 16 s on 16 vCPUs (Intel Xeon).", "r²SCAN+rVV10+SOC single point with density of states (4 atoms, 1,323 k-points): 52 s on 16 vCPUs (Intel Xeon).", "Together these used 92 vCPU-minutes."]}}